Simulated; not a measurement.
{"formula": "PmScNpO6", "space_group": "P-31c", "property": "band gap", "method": {"name": "HSE06, without phonons or spin–orbit coupling", "program": "our DFT code", "known_error": "We have no test on such magnets, and in our tests on four magnetic dioxides of actinides HSE06 missed the measured gap by 0.3 eV on average."}, "notes": ["The least direct gap is taken within one spin.", "HSE06's band edges were sought on its k-mesh, at points where the ground state's bands lie at or near their edges, and where its own levels pointed to a narrower gap. So a place that symmetry doesn't fix is usually taken from those bands, and is only rough.", "Real 4f levels can lie within the gap, and absorb light below it.", "Spin–orbit coupling, which is left out, splits a partly filled f shell, and may change this gap markedly.", "Coordinates of k are in the reciprocal axes of the conventional cell.", "The remaining notes are on the crystal's structure and ground state.", "Pm is calculated as trivalent, with its 4f electrons held in the core, so their moment and levels are left out. Its PAW file is pslibrary's, regenerated with an added f projector that was set by agreement with VASP.", "A partly filled 5f shell has several states in r²SCAN, and a calculation can end in one that is up to 0.1 eV per atom above the lowest, with another gap and another ranking of the magnetic orders.", "The ground state's moments on neptunium are the spins alone, without the orbital moments that spin–orbit coupling brings. The real moments on neptunium, and their order, may be quite different, or they may vanish.", "r²SCAN puts the filled 5f levels of neptunium too high and the empty ones too low, so the real gap may be much wider than r²SCAN's, as it was by 1.5 to 2 eV in our tests of three dioxides.", "The ground state's values with spin–orbit coupling are our DFT code's without it, plus the changes that VASP finds in r²SCAN, since our DFT code can't add it with our PAW files that hold 4f electrons in the core.", "r²SCAN can choose the wrong magnetic order, or give one to a crystal that really has none."], "caution": "The crystal's structure or ground state is in some doubt; see the notes after the results.", "values": {"band_gap_eV": 3.89, "gap_type": "indirect", "valence_top_at": "Γ", "conduction_bottom_at": "near k = (0.29, 0, 0)", "least_direct_gap_eV": 3.93, "least_direct_gap_at": "Γ", "band_gap_with_spin_orbit_eV": null}, "structure": {"cell": {"a": 5.523, "c": 9.819}, "sites": [["Pm", "2b", 0, 0, 0], ["Sc", "2c", "1/3", "2/3", 0.25], ["Np", "2d", "2/3", "1/3", 0.25], ["O", "12i", 0.0067, 0.3595, 0.6392]], "relaxed_in": "r²SCAN", "starting_structure": "a calculated one from the Alexandria database"}, "ground_state": {"method": "r²SCAN", "program": "our DFT code", "energy_above_hull_meV_per_atom": 10, "band_gap_eV": 2.16, "band_gap_with_spin_orbit_eV": 1.84, "magnetic_order_without_4f_moments": "ferromagnetic", "kind_of_order_is_decided_in_this_method": false}, "notes_on_the_results": {"notes": ["Both edges belong to the majority spin.", "HSE06 with spin–orbit coupling isn't set up here for magnets. The change that the coupling makes in VASP's r²SCAN would leave a gap of 3.58 eV, but what it does to this partly filled shell there needn't hold in HSE06.", "The remaining notes are on the crystal's structure and ground state.", "The magnetic order is undecided, since the lowest states are too close to rank with confidence.", "The ground state's band edges weren't searched for again with spin–orbit coupling, so its gap with that may be too wide."]}, "run_times": {"this_property": ["Our DFT code, HSE06 single point with band energies, 2 runs (18 atoms, 48 k-points, bands at 4 k-points, spin-polarised): 2.0 to 4.3 min each on 16 vCPUs.", "Our DFT code, PBEsol+U single point, 2 runs (18 atoms, 12 k-points, spin-polarised): 14 to 16 s each on 4 vCPUs (Intel Xeon).", "Our DFT code, PBEsol+U search for the lowest filling of the orbitals (18 atoms, 12 k-points, spin-polarised, light settings): 2.5 min on 4 vCPUs (Intel Xeon).", "Together these used 1.9 vCPU-hours."]}}